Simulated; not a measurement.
{"step": "CH2C(O)CHC(C)O* → CH2C(O)CHCC* + O*", "face": "Ru(10-11)", "about": "Part of a network of reactions for the thermal atomic layer deposition of Ru on itself. The slab was cut from the crystal at rev-vdW-DF2's lattice (a = 2.711, c = 4.276 Å), and is 6.5 Å thick, with its lowest 50% of atoms held. In rev-vdW-DF2 its surface energy is 10% above that of the lowest face that was tried, (0001). In rev-vdW-DF2's tests of this slab with Cl, CO and an adatom, a finer k-mesh than the energies' moved an energy of adsorption by up to 0.02 eV (1.0%), a wider cell (where the site was the same) by 0.008 eV (0.4%), and more held layers by 0.09 eV (4.8%), where the percentages are of those energies' mean size.", "method": "Plane-wave PAW DFT in our DFT code. rev-vdW-DF2 made the structures and vibrations, from starts that learned potentials proposed, and r²SCAN+rVV10, optB88-vdW and RPBE are single points on those structures. optB88-vdW is close kin to rev-vdW-DF2, so their agreement shows little, and RPBE has no dispersion, so it binds large fragments too weakly. A star marks what is adsorbed. Each fragment is alone in its cell on a clean face, where a film that grows is crowded and rough. Energies are electronic, with no zero-point energy unless they say so. The slab is Ru56, with its lowest 28 atoms held, in a cell of 0.93 nm² by 22.5 Å, with a dipole correction. Its k-mesh is 2×2 shifted for structures and 3×3 for energies, which are extrapolated from a Gaussian smearing of 0.2 eV. Each energy had a search for lower electronic states. rev-vdW-DF2's also tested for a magnet, and the other methods have spin only where it found one. Wavenumbers are with the slab held still, so by the reduced mass the stretch of a bond to one of its atoms is too low, by up to about half where that atom is much the lighter. Reactants and products are each at their lowest found, and apart, from runs that aren't among those timed here. Atoms count as bonded within 1.22 times the sum of their covalent radii plus 0.1 Å, and hollows of different stacking aren't told apart.", "search": "The learned potential PET-MAD began 18 scans and 40 guesses with the bonds half made, and refined the lowest, which it also tried at 24 other places. Another learned potential climbed from 32 copies of the lowest tops. DFT tried 1 of the lowest paths, and a lower one may exist. Moves between sites and conformers are taken to be faster than the step. One calculator jumped between all these structures, which is the likely cause of any warning on its trajectory's energy.", "known_errors": ["Against 15 barriers of small molecules on Ru, Rh, Ir and NiAl, derived from measurements (three are those of functionals that match molecular beams, one of them RPBE), the mean absolute error was 0.41 eV (46% of the mean size) in rev-vdW-DF2, 0.50 (55%) in r²SCAN+rVV10, 0.35 (39%) in optB88-vdW and 0.16 (18%) in RPBE. On average rev-vdW-DF2 put the 7 from the gas 0.56 eV (77%) too low, the 5 splittings on the surface 0.29 eV (31%) too low and the 3 recombinations 0.28 eV (22%) too high. In rev-vdW-DF2, 29 differences between them of over 0.2 eV (0.87 on average) were 58% off, and 86% had the right sign. So rev-vdW-DF2 missed our pass mark (0.2 eV and 25%, with differences under 50% off and 85% right in sign). RPBE met it. Trends between faces are barely tested. No measured case had a halogen, a precursor or a large ligand, or was on Mo or a silicide.", "A random 162 steps were searched again on PET-MAD alone, about three times as hard and from another seed. In rev-vdW-DF2 its top was over 0.1 eV lower (about 14% of a typical barrier) in 24, and that much higher in 11. Only 10 of the lower ones were converged saddles that lead to the products, and those were at most 0.5 eV lower.", "As a test of the program alone, VASP made r²SCAN+rVV10 single points on the same structures for 1099 steps of smaller fragments without spin. Its barriers differed from our DFT code's by a mean 0.004 eV (0.6% of their mean size), and by at most 0.03."], "outcome": "The top is a saddle that was converged on DFT's forces, with a negative curvature along its mode. DFT relaxations from its two sides gave the structures before and after it. Those could stop at 0.05 eV/Å, so either may be a shelf and no true minimum.", "top_above_the_reactants_eV": {"rev-vdW-DF2": 0.97, "r²SCAN+rVV10": 1.1, "optB88-vdW": 0.93, "RPBE": 1.0, "range": "0.17 eV, 17% of their mean size (0.17 eV without RPBE)"}, "reaction_energy_eV": {"rev-vdW-DF2": -0.74, "r²SCAN+rVV10": -0.77, "optB88-vdW": -0.76, "RPBE": -0.86, "range": "0.12 eV, 15% of their mean size (0.03 eV without RPBE)", "signs": "agree"}, "rates": {"about": "By transition-state theory, at kT/h over the highest in free energy of the top and the two sides, with no tunnelling, diffusion or count of equivalent paths. Where two fragments meet, a constant is per site, and is to be multiplied by both coverages. The adsorbate's atoms vibrate harmonically on a rigid slab, with imaginary modes and those under 50 cm⁻¹ raised to that, which understates the entropy of what is loosely bound.", "°C": [200, 300, 400], "forward": {"rev-vdW-DF2_zero_point_change_to_the_top_eV": -0.08, "rev-vdW-DF2_prefactor_over_the_top_at_300_°C_per_s": "2.0e+13", "log10_rate_constant_per_s": {"rev-vdW-DF2": [3.8, 5.5, 6.7], "r²SCAN+rVV10": [2.4, 4.4, 5.8], "optB88-vdW": [4.1, 5.8, 7.0], "RPBE": [3.4, 5.2, 6.5], "range": [1.7, 1.4, 1.2], "range_without_RPBE": [1.7, 1.4, 1.2]}}, "backward": {"rev-vdW-DF2_zero_point_change_to_the_top_eV": -0.03, "rev-vdW-DF2_prefactor_over_the_top_at_300_°C_per_s": "1.0e+13", "log10_rate_constant_per_s": {"rev-vdW-DF2": [-4.9, -1.7, 0.5], "r²SCAN+rVV10": [-6.6, -3.1, -0.7], "optB88-vdW": [-4.7, -1.6, 0.6], "RPBE": [-6.5, -3.1, -0.6], "range": [1.9, 1.5, 1.3], "range_without_RPBE": [1.9, 1.5, 1.3]}}}, "in_rev-vdW-DF2": {"apart": {"CH2C(O)CHC(C)O*": "C to 4 Ru; C to 1 Ru (×4); O to 2 Ru (×2)", "CH2C(O)CHCC*": "C to 4 Ru; C to 2 Ru; C to 1 Ru (×2); O to 1 Ru", "O*": "O to 3 Ru"}, "along_the_path": {"before": {"eV_against_the_top_on_the_structures_mesh": -0.97, "parting_C2–O3_Å": 1.37, "bonded": "C to 4 Ru; C to 1 Ru (×4); O to 2 Ru (×2)"}, "top": {"eV_against_the_top_on_the_structures_mesh": 0.0, "parting_C2–O3_Å": 2.01, "bonded": "C to 4 Ru; C to 1 Ru (×4); O to 2 Ru (×2)"}, "after": {"eV_against_the_top_on_the_structures_mesh": -1.39, "parting_C2–O3_Å": 3.44, "bonded": "C to 3 Ru; C to 2 Ru; O to 3 Ru; C to 1 Ru (×3); O to 2 Ru"}}, "at_the_top": {"bonds_to_the_slab_Å": {"C1–Ru(s)": [1.98, 2.12, 2.3, 2.52], "C2–Ru(s)": [2.15], "O3–Ru(s)": [1.99, 2.08], "C4–Ru(s)": [2.19], "C6–Ru(s)": [2.43], "C7–Ru(s)": [2.21], "O10–Ru(s)": [2.12, 2.2]}, "own_bonds_Å": {"C1–C2": 1.35, "C2–C4": 1.42, "C4–C6": 1.47, "C6–C7": 1.43, "C6–O10": 1.35}, "bader_charge_e": -1.83, "bader_charges_e": {"C1": -0.41, "C2": -0.1, "O3": -0.79, "C4": -0.06, "C6": 0.52, "C7": -0.13, "O10": -1.03}, "work_function_eV": {"clean": 5.2, "with_it": 4.83}, "d_band_centre_of_the_bonded_atoms_when_clean_eV": -1.38, "largest_move_of_a_slab_atom_Å": 0.11, "wavenumbers_cm-1": "427i 127 172 188 254 293 308 350 364 385 405 421 473 508 555 628 694 789 842 886 946 1037 1187 1225 1321 1413 1498 3014 3043 3099", "structure_Å": "C1 0.00 0.00 1.01; C2 1.06 0.59 1.61; O3 2.60 -0.69 1.44; C4 1.57 1.88 1.91; H5 2.53 1.96 2.42; C6 0.75 3.10 1.81; C7 1.35 4.38 2.02; H8 0.67 5.19 2.33; H9 2.32 4.39 2.51; O10 -0.59 3.00 1.63; Ru(s) 1.53 1.54 -0.26; Ru(s) 1.51 -1.20 -0.25; Ru(s) -1.19 -1.27 0.06; Ru(s) -1.18 1.52 0.11; Ru(s) 3.76 0.12 0.04; Ru(s) 1.47 4.27 -0.19; Ru(s) -1.21 4.28 0.06"}}, "run_times": ["a search for a fragment's poses with the learned potential PET-MAD (66 atoms): 583 s on 16 vCPUs (Intel Xeon).", "a search for a step's saddles with the learned potential PET-MAD (66 atoms): 598 s on 16 vCPUs (AMD EPYC).", "rev-vdW-DF2 search for a saddle and its ends in our DFT code, with the learned potential PET-MAD choosing the steps (66 atoms): 347 s on 16 vCPUs (AMD EPYC).", "rev-vdW-DF2 relaxation of a slab in our DFT code (56 atoms): 27 s on 16 vCPUs (AMD EPYC).", "rev-vdW-DF2 single point on a slab in our DFT code, with a search for lower electronic states, 3 runs (56 to 66 atoms): 19 to 222 s each on 16 vCPUs (AMD EPYC).", "r²SCAN+rVV10 single point on a slab in our DFT code, with a search for lower electronic states, 2 runs (56 to 66 atoms): 134 to 179 s each on 16 vCPUs (AMD EPYC).", "optB88-vdW single point on a slab in our DFT code, with a search for lower electronic states, 2 runs (56 to 66 atoms): 45 to 56 s each on 16 vCPUs (AMD EPYC, Intel Xeon).", "RPBE single point on a slab in our DFT code, with a search for lower electronic states, 2 runs (56 to 66 atoms): 28 to 65 s each on 16 vCPUs (AMD EPYC, Intel Xeon).", "searches for saddles and their ends with a learned potential, and not DFT (66 atoms): 13 s on one shared H100.", "rev-vdW-DF2 force constants of an adsorbate by finite differences in our DFT code, 2 runs (66 atoms): 692 to 1,026 s each on 16 vCPUs (Intel Xeon)."]}